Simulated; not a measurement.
{"formula": "Sn5Bi", "space_group": "P6/mmm", "property": "orbital make-up of the electronic states", "method": {"name": "r²SCAN, with Löwdin's projections of the states", "program": "our DFT code", "known_error": "In our tests on 61 crystals, our DFT code and VASP agreed within 0.05 eV on a centre and 1 point on a share nine times in ten, but another choice of orbitals often changes a share by 10 to 60% of itself, and typically moves a centre by 0.1 eV, or by 0.3 for an early metal's d and 0.7 for a metal's p."}, "notes": ["Our DFT code projects the states on free atoms' orbitals, made orthogonal by Löwdin's method, and our own script averages over energy, so counts and shares are approximate.", "A shell's centre is the mean energy of the middle 80% of its filled states, over all its element's atoms, and its marks are the means around their 10% and 90% points. Its count includes its share of the bonds, so a formally empty shell has one too.", "Energies are from the Fermi level, and states are counted down to −17 eV. A shell may have gaps between its marks, so its centre is a mean and needn't be a level. Weight in a distant band can pull a mark far out, and the centre too.", "Densities of states are of both spins, and are converged to about 5%, except beside narrow peaks and in dips. Those at the Fermi level are averaged over about 0.1 eV, so beside a steep edge they take in its tail.", "The rest of the states lies in shells that aren't named, such as most elements' outer s, or in no orbital, as between the atoms.", "These states are calculated without spin–orbit coupling, which would split Bi 6p and Sn 5p.", "The remaining notes are on the crystal's structure and ground state.", "r²SCAN puts grey tin, the reference for Sn, about 0.1 eV per atom too far below white tin, the metal (against the real difference in Mehl et al., arXiv:2010.07168). So a metal's formation energy can be about 0.1 eV too high for each Sn atom, as our fit to measured intermetallics also finds, with a wide scatter. That changes its energy above the hull only where elemental Sn is a competing phase."], "structure": {"cell": {"a": 5.679, "c": 6.183}, "sites": [["Sn", "1a", 0, 0, 0], ["Sn", "2c", "1/3", "2/3", 0], ["Sn", "2d", "1/3", "2/3", 0.5], ["Bi", "1b", 0, 0, 0.5]], "relaxed_in": "r²SCAN", "starting_structure": "a calculated one from the Alexandria database"}, "values": {"filled_shells": {"Sn 5s": {"electrons_per_atom": 1.6, "centre_eV": -6.85, "lower_mark_eV": -9.7, "upper_mark_eV": -2.4}, "Sn 5p": {"electrons_per_atom": 2.4, "centre_eV": -3.1, "lower_mark_eV": -8.5, "upper_mark_eV": -0.6}, "Bi 6s": {"electrons_per_atom": 1.8, "centre_eV": -10.98, "lower_mark_eV": -12.2, "upper_mark_eV": -5.1}, "Bi 6p": {"electrons_per_atom": 3.0, "centre_eV": -3.15, "lower_mark_eV": -7.8, "upper_mark_eV": -0.7}}, "states_at_the_fermi_level_per_eV_per_atom": 0.43, "mean_states_per_eV_per_atom_in_ranges_from_the_fermi_level": {"−1.5 to 0 eV": 0.51, "−0.3 to 0 eV": 0.48, "0 to 0.3 eV": 0.47, "0 to 1.5 eV": 0.51}, "shares_at_the_fermi_level_percent": {"Sn 5p": 68, "Sn 5s": 15, "Bi 6p": 13, "Bi 6s": 2, "the rest": 3}, "states_at_the_fermi_level_per_eV_per_atom_of_its_element": {"Sn 5s": 0.078, "Sn 5p": 0.35, "Bi 6s": 0.04, "Bi 6p": 0.34}}, "ground_state": {"method": "r²SCAN", "program": "our DFT code", "energy_above_hull_meV_per_atom": 148, "magnetic_order": "none"}, "notes_on_the_results": {"notes": ["Within 1.5 eV of the Fermi level the density of states, per eV and atom and averaged over about 0.1 eV, is highest (0.63) at the lower end of that range. Within 1.5 eV of the Fermi level it is lowest (0.43) at the Fermi level."]}, "run_times": {"this_property": ["Our DFT code, r²SCAN single point with density of states (6 atoms, 294 k-points, 2,156-point k-mesh for the density of states): 31 s on 4 vCPUs (Intel Xeon)."]}}